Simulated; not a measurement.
{"formula": "ZnSe0.891S0.109", "space_group": "F-43m", "property": "random alloy", "of": {"alloy": "ZnSe1-xSx", "x": 0.109}, "method": {"name": "r²SCAN on a special quasirandom cell of 110 atoms, at 0 K and without the entropy of mixing; the gap is HSE06's without spin–orbit coupling, self-consistent on one k-point, plus what a dense mesh adds in the end members, and with degenerate band edges averaged", "program": "The DFT code, and icet 4.0 for the arrangement", "known_error": "In our tests on 14 alloys of tetrahedral semiconductors, the gap (with spin–orbit coupling, where that was calculated) was on average 0.2 eV narrower than the measured one (mostly at low temperature); outside the nitrides the bowing was on average 0.1 eV off, and usually too small; and six alloys' interaction parameters lay on average 0.03 eV from those fitted to phase diagrams, usually above."}, "notes": ["The distances are means over each shared site's 4 nearest atoms.", "The formation energy is relative to hcp Zn, orthorhombic S₈ and trigonal Se.", "Our list of phases has no other structure of this formula, so none was compared."], "structure": {"cell": {"a": 5.635}, "sites": [["Zn", "4a", 0, 0, 0], [{"Se": 0.891, "S": 0.109}, "4c", 0.25, 0.25, 0.25]], "relaxed_in": "r²SCAN", "starting_structure": "one between the relaxed ZnSe and ZnS, both begun in the structure of ZnSe, which is a measured one from the Crystallography Open Database"}, "values": {"band_gap_eV": 2.49, "band_gap_with_spin_orbit_eV": 2.38, "gap_type": "direct", "valence_top_at": "Γ", "conduction_bottom_at": "Γ", "bowing_at_this_x_eV": 0.32, "end_members_gaps_in_this_structure_eV": {"ZnSe": 2.42, "ZnS": 3.38}, "mixing_energy_meV_per_atom": 3.0, "interaction_parameter_eV_per_shared_site": 0.062, "formation_energy_eV_per_atom": -0.862, "density_g_per_cm3": 5.17, "volume_Å3_per_atom": 22.36, "volume_above_vegards_law_percent": -0.1, "mean_nearest_neighbour_distances_Å": {"Zn–Se": 2.45, "Zn–S": 2.36}}, "ground_state": {"method": "r²SCAN", "program": "dft", "energy_above_hull_meV_per_atom": 3}, "notes_on_the_results": {"notes": ["The gap with spin–orbit coupling is HSE06's, less the 0.11 eV that the coupling takes from r²SCAN's gap in this cell.", "The structure is the supercell's average, in ZnSe's symmetry, and the atoms lie up to 0.12 Å from its sites. A learned potential took the relaxation's first steps, and DFT finished it."]}, "run_times": {"this_property": ["r²SCAN single point, 6 runs (2 atoms): from 1 s (9×9×9 k-mesh) to 11 s (440 k-points) on 4 vCPUs, summing to 21 s.", "r²SCAN relaxation, 2 runs (2 atoms, 6×6×6 k-mesh): 3 s (3 steps) and 4 s (2 steps) on 4 vCPUs (Intel Xeon).", "r²SCAN relaxation (110 atoms, 2×2×2 k-mesh, 4 steps): 14 min on 16 vCPUs (AMD EPYC).", "r²SCAN single point with band energies, 6 runs (2 atoms): from 1 s (6×6×6 k-mesh, bands at 2 k-points) to 5 s (55 k-points, bands at 1 k-point) on 4 vCPUs, summing to 15 s.", "r²SCAN single point with band energies (110 atoms, 1 k-point, bands at 1 k-point): 82 s on 16 vCPUs (AMD EPYC).", "The learned potential PET-MAD, first guess at the structure, which DFT may not use (2 atoms): 10 s on 4 vCPUs (Intel Xeon).", "The learned potential PET-MAD, relaxations of the shaken end members, with the choice of their supercell (110 atoms): 51 s on 4 vCPUs (Intel Xeon).", "HSE06 single point with band energies, 4 runs (2 atoms, bands at 1 k-point): from 4 s to 12 s (both of those: 6×6×6 k-mesh) on 16 vCPUs (AMD EPYC), summing to 30 s.", "icet and the learned potential PET-MAD, search for a special quasirandom structure, and its relaxation to start DFT from (110 atoms): 35 s on 4 vCPUs (Intel Xeon).", "r²SCAN+SOC single point with band energies, 2 runs (2 atoms, 55 k-points, bands at 1 k-point): 5 to 10 s each on 4 vCPUs.", "r²SCAN+SOC single point with band energies (110 atoms, 1 k-point, bands at 1 k-point): 16 min on 32 vCPUs (AMD EPYC).", "HSE06 single point with unfolded bands (110 atoms, 1 k-point, bands at 1 k-point): 13 min on 32 vCPUs (AMD EPYC).", "Together these used 20 vCPU-hours.", "Its runs, timed or not, include those on its pure end members."]}}